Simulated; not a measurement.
{"title": "On bare rutile SnO₂(110), one Sn atom takes 4 acac", "sort": "removal by an acid", "process": "A model of a step in thermal atomic layer etching. Materials and reagents are varied systematically, so this pair needn't be a known or workable etch.", "surface": "bare rutile SnO₂(110). The reacting atom is one of the top Sn atoms, chosen for its low coordination. It starts with 5 O as neighbours.", "notation": "Each energy is that of its equation's right side less the left, so it's negative where energy is released. What isn't in square brackets is a gas. acac is acetylacetonate.", "series": [{"series": "On oxides, a metal atom takes 4 acac", "what_changes": "the surface", "here": "bare rutile SnO₂(110)"}, {"series": "On the (110) face of a rutile dioxide, a metal atom takes 4 acac", "what_changes": "the compound", "here": "SnO₂"}, {"series": "On bare rutile SnO₂(110), one Sn atom takes 4 of an anionic ligand", "what_changes": "the ligand", "here": "acac"}, {"series": "On bare rutile SnO₂(110), one Sn atom takes one acac after another", "what_changes": "their number", "here": 4}, {"series": "On oxides, a metal atom takes as many acac as its valence", "what_changes": "the surface", "here": "bare rutile SnO₂(110)"}], "method": {"slab": "The slab was cut from the bulk crystal, with 4 trilayers, of which the lowest 2 are held. Its back is bare and relaxed. For this record DFT relaxed all but the 72 held atoms of the slab's 144 (Sn₄₈O₉₆), in a periodic cell of 11.71 by 11.71 Å at 70° (1.29 nm²) that is 32.5 Å high.", "dft": "Plane-wave PAW DFT in our DFT code, with a cutoff of 570 eV (around which the plane waves fade out), the Γ point alone, Gaussian smearing of 0.02 eV and a dipole correction. Each gas is one molecule in a box, at the same cutoff. Structures were converged on r²SCAN+rVV10's own forces, to 0.03 eV/Å unless a doubt says otherwise, by our optimiser, in which a learned potential only chooses the next point. Each energy is then a single point with a search for lower electronic states, magnetic ones included. The values in HSE06-D3(BJ), rev-vdW-DF2, RPBE and ωB97M-V are such single points on r²SCAN+rVV10's structures, and not those methods' own minima or saddles. RPBE has no dispersion term, so can put a state that dispersion binds, as it does a large adsorbed molecule, far too high.", "search": "Each changed surface was searched with the potential PET-MAD-S 1.6, learned from r²SCAN without spin, with D3(BJ) added, in 576 to 672 relaxations from random starts, short hot dynamics, ligands placed anew, hops of anions and hops of protons. Only forms in which every ligand is whole and bonded to the reacting atom, and no other metal atom has moved by over 1.6 Å, were counted. Those counts include a deeper search, from new starts and with more moves of anions, for the surface with 3 acac on its Sn atom and 3 H on its O atoms, the surface with 4 acac on its Sn atom and 4 H on its O atoms and the surface without its Sn atom and with 4 H in its place. More starts were then made from these states' forms and their relatives' (with other ligands, or more or fewer, on this slab or a like one), and most were first relaxed and ranked with a second learned potential. Such a start led DFT to the given form of [the surface with 3 acac on its Sn atom and 3 H on its O atoms] and [the surface with 4 acac on its Sn atom and 4 H on its O atoms]. This record's counts and times leave out that ranking, and the starts that weren't kept. Molecules' shapes and spins were searched with the learned potential OrbMol-v2. DFT relaxed the lowest one or few of each, and its own lowest is given. A lower form may exist.", "crystal": "The bulk crystal is SnO₂ in the space group P4_2/mnm, relaxed in r²SCAN+rVV10, with a 4×4×6 mesh of k-points."}, "known_errors": ["This sort missed our check against whether acetylacetone etches oxide powders continuously, a little or not at all, which tests only an order. Over 9 cases, the energy of an atom's whole removal from one flat face in r²SCAN+rVV10 put 7 of 20 like pairs (35%) in the measured order, where the mark was 75% and chance gives 50%. So these energies alone don't tell which oxides an acid etches. No other acid was tested. Split afterwards, 4 of 6 pairs of one valence were right, but only 3 of the other 14. The likely reason is that these energies lack the entropy of the gas that is used up, and so favour a metal that takes more ligands.", "A search with twice the effort and another seed led DFT to a form of one of the changed surfaces over 0.1 eV lower in 11 of 46 repeated cases (by up to 1.33 eV). Those repeats were made without any deeper search. On halides, slabs with 1.5 to 2.1 times the atoms changed 12 cases' energies by 0.076 eV on average (2.1% of their mean size), and by at most 0.22. VASP, on the same structures and where it found the same total moments, changed 26 cases' energies by 0.035 eV on average (1.3% of their mean size), and by at most 0.18. A finer k-mesh changed 24 cases' energies by 0.007 eV on average (0.2% of their mean size), and by at most 0.08.", "With two or more ligands on the atom, one search alone can miss a far lower form. ", "Molecules and crystals passed our check of the changes between like cases, against measured or tabulated enthalpies, which include the vibrations that these energies lack. r²SCAN+rVV10's mean errors, with their shares of the enthalpies' mean size, were 0.17 eV (5%) for 19 sublimations of halides, 0.10 eV (9%) for 13 gaseous dimers and adducts, 0.31 eV (33%) for 9 gas reactions that each exchange two to four F for Cl (half of it from InF₃ alone) and 0.33 eV (35%) for 4 reactions that form gaseous acetylacetonates. In the first two groups its values mostly lie above the enthalpies. On r²SCAN+rVV10's structures the four shares were 4, 8, 50 and 52% in HSE06-D3(BJ); 11, 10, 39 and 46% in rev-vdW-DF2; 43, 42, 41 and 53% in RPBE; 4, 5, 35 and 24% in ωB97M-V.", "Energies are electronic ones, extrapolated to no smearing, with no zero-point, thermal or entropy terms and no spin–orbit coupling. They hold for this slab and coverage, and the slab's size wasn't varied for this case.", "These are differences between minima. No barrier was calculated, nor any decomposition of the ligands, and each gas is the one written molecule, though some would condense or form larger ones."], "doubts": ["Binding on this face changes with the number of layers. On the bare slab, split water is bound about 0.1 eV (6%) more weakly than with five or six.", "Some of these results are doubtful; see the notes after them."], "values": [{"quantity": "energy to take up the last ligand from its acid", "definition": "[the surface with 3 acac on its Sn atom and 3 H on its O atoms] + Hacac → [the surface with 4 acac on its Sn atom and 4 H on its O atoms]", "eV": {"r²SCAN+rVV10": -2.07, "HSE06-D3(BJ)": -1.9, "rev-vdW-DF2": -1.48, "RPBE": 0.9, "ωB97M-V": -2.29}, "agreement": "The 4 methods with dispersion agree on the sign, and span 0.81 eV, or 39% of r²SCAN+rVV10's value. RPBE, without dispersion, has the opposite sign to r²SCAN+rVV10."}, {"quantity": "energy for the atom to leave with its ligands", "definition": "[the surface with 4 acac on its Sn atom and 4 H on its O atoms] → [the surface without its Sn atom and with 4 H in its place] + Sn(acac)₄", "eV": {"r²SCAN+rVV10": 5.12, "HSE06-D3(BJ)": 5.29, "rev-vdW-DF2": 4.04, "ωB97M-V": 5.66}}, {"quantity": "energy of the whole removal from this site", "definition": "[the starting surface] + 4 Hacac → [the surface without its Sn atom and with 4 H in its place] + Sn(acac)₄", "eV": {"r²SCAN+rVV10": -1.4, "HSE06-D3(BJ)": -0.76, "rev-vdW-DF2": -0.84, "RPBE": 0.56, "ωB97M-V": -1.49}, "agreement": "The 4 methods with dispersion agree on the sign, and span 0.73 eV, or 52% of r²SCAN+rVV10's value. RPBE, without dispersion, has the opposite sign to r²SCAN+rVV10."}, {"quantity": "energy of the whole removal from the bulk crystal", "definition": "[one Sn atom's share of the bulk crystal] + 4 Hacac → Sn(acac)₄ + 2 H₂O", "eV": {"r²SCAN+rVV10": 1.11, "HSE06-D3(BJ)": 1.51, "rev-vdW-DF2": 1.19, "RPBE": 1.73, "ωB97M-V": 1.04}, "agreement": "The 4 methods with dispersion agree on the sign, and span 0.47 eV, or 42% of r²SCAN+rVV10's value. RPBE, without dispersion, has the same sign as r²SCAN+rVV10."}], "notes": ["In the search for the surface with 3 acac on its Sn atom and 3 H on its O atoms, the learned potential met a form 1.86 eV below the given one, in which a ligand was no longer bonded to the reacting atom, and which DFT didn't calculate. That form was passed over, so the state may be metastable.", "With 3 acac, the Sn atom has moved 6.6 Å from its site, and is already partly removed.", "In the search for the surface with 4 acac on its Sn atom and 4 H on its O atoms, the learned potential met a form 0.34 eV below the given one, in which a ligand was no longer bonded to the reacting atom, and which DFT didn't calculate. That form was passed over, so the state may be metastable.", "With 4 acac, the Sn atom has moved 6.6 Å from its site, and is already partly removed."], "states": {"about": "All of these are r²SCAN+rVV10's, unless a key names another method. An atom's number is its place in the cell, and a bonded neighbour is any atom within about 1.3 times the sum of the covalent radii. A slab's gap and edges are those of the whole thin slab at its k-points, surface states and underside included, so they aren't the material's own. Where a molecule has no bound empty level, its LUMO is a state of its box. The dipole is the whole cell's, and is positive where its positive end is on top. Numbers differ from state to state. Positions are those of the reacting atom, its ligands and their bonded neighbours, or of the atoms around a vacancy, with the vacuum along +z.", "each": [{"state": "the starting surface", "formula": "Sn₄₈O₉₆", "bonded_neighbours_Å": {"Sn116": "O104 1.98, O127 2.05, O128 2.05, O134 2.05, O133 2.05"}, "bonds_that_tie_it_to_the_surface_Å": {"Sn116": [1.98, 2.05, 2.05, 2.05, 2.05]}, "bader_charges_e": {"Sn116": 2.53}, "gap_eV": {"r²SCAN+rVV10": 1.44, "HSE06-D3(BJ)": 2.43}, "band_edges_from_the_vacuum_eV": {"r²SCAN+rVV10": {"highest_filled": -7.84, "lowest_empty": -6.4}, "HSE06-D3(BJ)": {"highest_filled": -8.65, "lowest_empty": -6.22}}, "dipole_e_Å": -0.02, "positions_Å": "O104 12.41 4.58 15.33; Sn116 12.40 4.58 17.31; O127 10.38 4.69 17.60; O128 13.00 6.52 17.60; O133 11.81 2.64 17.60; O134 14.43 4.48 17.60"}, {"state": "the surface with 3 acac on its Sn atom and 3 H on its O atoms", "formula": "Sn₄₈C₁₅H₂₄O₁₀₂", "other_starts_relaxed_by_dft_lie_higher_by_eV": [0.43, 0.5, 0.58, 0.59, 0.82], "bonded_neighbours_Å": {"Sn116": "O142 1.98, O162 2.05, O168 2.06, O148 2.10, O182 2.10, O176 2.11", "H145": "O128 0.98", "H146": "O133 0.98", "H147": "O141 0.97"}, "bonds_that_tie_it_to_the_surface_Å": {"Sn116": [1.98]}, "ligands'_bonds_to_metal_atoms_Å": ["acac: O148–Sn116 2.10, O148–Sn118 2.37, O154–Sn119 2.13", "acac: O162–Sn116 2.05, O168–Sn116 2.06", "acac: O176–Sn116 2.11, O182–Sn116 2.10"], "rise_from_its_starting_place_Å": 3.34, "bader_charges_e": {"Sn116": 2.63, "O148": -1.27, "O154": -1.25, "O162": -1.22, "O168": -1.24, "O176": -1.25, "O182": -1.23, "sum over the ligands": -1.9}, "gap_eV": {"r²SCAN+rVV10": 1.52, "HSE06-D3(BJ)": 2.52}, "dipole_e_Å": 2.14}, {"state": "the surface with 4 acac on its Sn atom and 4 H on its O atoms", "formula": "Sn₄₈C₂₀H₃₂O₁₀₄", "other_starts_relaxed_by_dft_lie_higher_by_eV": [1.0, 1.03, 1.03, 1.04], "bonded_neighbours_Å": {"Sn116": "O142 1.98, O177 2.04, O169 2.05, O191 2.07, O163 2.10, O155 2.14", "H145": "O128 0.99", "H146": "O133 0.99", "H147": "O139 0.99", "H148": "O141 0.97"}, "bonds_that_tie_it_to_the_surface_Å": {"Sn116": [1.98]}, "ligands'_bonds_to_metal_atoms_Å": ["acac: O149–Sn119 2.14, O155–Sn116 2.14, O155–Sn118 2.37", "acac: O163–Sn116 2.10, O169–Sn116 2.05", "acac: O177–Sn116 2.04, O183–Sn117 2.16", "acac: O191–Sn116 2.07, O197–Sn115 2.24"], "rise_from_its_starting_place_Å": 3.4, "bader_charges_e": {"Sn116": 2.65, "O149": -1.25, "O155": -1.27, "O163": -1.24, "O169": -1.21, "O177": -1.26, "O183": -1.25, "O191": -1.26, "O197": -1.27, "sum over the ligands": -2.68}, "gap_eV": {"r²SCAN+rVV10": 1.54, "HSE06-D3(BJ)": 2.54}, "band_edges_from_the_vacuum_eV": {"r²SCAN+rVV10": {"highest_filled": -4.72, "lowest_empty": -3.18}, "HSE06-D3(BJ)": {"highest_filled": -5.47, "lowest_empty": -2.93}}, "dipole_e_Å": 2.21, "positions_Å": "Sn115 21.52 2.82 17.42; Sn116 18.80 6.47 20.71; Sn117 15.00 6.33 17.43; Sn118 17.66 8.19 17.39; Sn119 20.26 10.08 17.44; O128 12.97 6.58 17.42; O133 23.58 2.58 17.31; O139 23.35 0.12 18.86; O141 17.05 3.60 18.93; O142 19.38 5.66 19.00; H145 12.56 5.86 16.88; H146 23.97 3.31 16.77; H147 22.85 0.86 19.27; H148 16.67 4.25 19.54; O149 20.16 10.16 19.58; C150 19.40 10.76 20.37; C151 19.96 11.94 21.12; C152 18.08 10.33 20.74; C153 17.41 9.18 20.48; C154 16.03 8.98 21.02; O155 17.90 8.16 19.75; H156 20.34 11.59 22.09; H157 19.19 12.69 21.31; H158 20.78 12.38 20.56; H159 17.54 11.04 21.36; H160 15.35 8.80 20.19; H161 15.69 9.85 21.57; H162 16.01 8.09 21.65; O163 18.20 7.32 22.54; C164 18.91 8.03 23.35; C165 18.20 8.37 24.62; C166 20.19 8.51 23.10; C167 20.90 8.32 21.90; C168 22.22 8.98 21.70; O169 20.48 7.63 20.93; H170 18.83 8.93 25.31; H171 17.31 8.95 24.38; H172 17.86 7.45 25.10; H173 20.66 9.11 23.87; H174 22.92 8.66 22.47; H175 22.59 8.73 20.71; H176 22.11 10.06 21.79; O177 17.06 5.40 20.91; C178 16.23 5.25 21.91; C179 16.74 4.58 23.14; C180 14.91 5.61 21.79; C181 14.33 6.20 20.62; C182 12.94 6.70 20.69; O183 15.02 6.37 19.59; H184 17.70 5.00 23.43; H185 16.03 4.64 23.96; H186 16.91 3.52 22.91; H187 14.26 5.44 22.64; H188 12.96 7.77 20.47; H189 12.32 6.27 19.89; H190 12.47 6.51 21.66; O191 19.73 5.04 21.89; C192 20.35 4.03 21.33; C193 19.53 2.81 21.12; C194 21.70 4.15 21.07; C195 22.48 3.27 20.31; C196 23.96 3.41 20.32; O197 21.96 2.35 19.57; H198 18.96 2.63 22.03; H199 20.13 1.94 20.86; H200 18.81 2.99 20.31; H201 22.19 5.04 21.44; H202 24.31 3.97 21.19; H203 24.28 3.92 19.40; H204 24.45 2.44 20.27"}, {"state": "Hacac", "formula": "C₅H₈O₂", "bonded_neighbours_Å": {"H1": "O8 1.03"}, "bader_charges_e": {"H1": 0.65, "O8": -1.2}}, {"state": "the surface without its Sn atom and with 4 H in its place", "formula": "Sn₄₇H₄O₉₆", "other_starts_relaxed_by_dft_lie_higher_by_eV": [0.1, 0.11, 0.22], "bonded_neighbours_Å": {"H144": "O143 0.96", "H145": "O104 0.98", "H146": "O126 0.97", "H147": "O139 0.97", "O104": "H145 0.98, Sn86 2.09, Sn85 2.10", "O133": "Sn116 1.96, Sn121 1.98", "O132": "Sn115 1.95, Sn120 2.00", "O126": "H146 0.97, Sn115 2.05, Sn123 2.11", "O127": "Sn116 1.94, Sn124 1.98"}, "gap_eV": {"r²SCAN+rVV10": 1.37, "HSE06-D3(BJ)": 2.39}, "dipole_e_Å": 0.41, "positions_Å": "O104 12.41 4.61 15.38; O126 10.22 4.64 17.74; O127 13.12 6.73 17.90; O132 11.77 2.57 17.58; O133 14.47 4.43 17.42; O139 14.33 1.84 18.91; O143 12.99 9.35 18.96; H144 13.34 8.80 19.67; H145 12.82 4.18 16.16; H146 11.17 4.74 17.91; H147 13.92 2.44 19.55"}, {"state": "Sn(acac)₄", "formula": "SnC₂₀H₂₈O₈", "other_starts_relaxed_by_dft_lie_higher_by_eV": [0.04], "bonded_neighbours_Å": {"Sn1": "8 O at 2.16 to 2.19"}, "bader_charges_e": {"Sn1": 2.68, "O2": -1.21, "O8": -1.23, "O16": -1.23, "O22": -1.21, "O30": -1.23, "O36": -1.21, "O44": -1.21, "O50": -1.23}, "homo_lumo_gap_eV": {"r²SCAN+rVV10": 3.53, "HSE06-D3(BJ)": 4.36}, "positions_Å": "Sn1 11.54 10.55 9.52; O2 10.97 12.39 8.54; C3 9.87 12.74 8.02; C4 9.65 14.22 7.93; C5 8.90 11.85 7.54; C6 9.09 10.47 7.52; C7 8.08 9.58 6.86; O8 10.10 9.87 8.01; H9 10.52 14.69 7.48; H10 9.56 14.62 8.95; H11 8.75 14.47 7.37; H12 8.01 12.26 7.09; H13 7.25 10.13 6.42; H14 7.70 8.88 7.61; H15 8.57 8.98 6.09; O16 9.68 11.13 10.52; C17 8.60 10.47 10.69; C18 7.39 11.30 11.00; C19 8.50 9.08 10.63; C20 9.62 8.26 10.46; C21 9.46 6.76 10.49; O22 10.81 8.66 10.30; H23 6.51 10.70 11.18; H24 7.21 11.99 10.17; H25 7.60 11.92 11.88; H26 7.54 8.62 10.79; H27 8.45 6.46 10.76; H28 10.17 6.34 11.20; H29 9.71 6.37 9.51; O30 13.31 11.56 8.75; C31 14.44 11.09 8.41; C32 15.56 12.09 8.36; C33 14.68 9.75 8.08; C34 13.65 8.81 8.00; C35 13.96 7.41 7.55; O36 12.43 9.03 8.25; H37 16.50 11.65 8.03; H38 15.69 12.52 9.35; H39 15.28 12.90 7.69; H40 15.68 9.45 7.82; H41 13.75 6.73 8.38; H42 14.99 7.28 7.23; H43 13.28 7.14 6.74; O44 11.93 12.09 10.98; C45 13.00 12.38 11.59; C46 13.08 13.79 12.09; C47 14.06 11.50 11.82; C48 14.00 10.15 11.45; C49 15.11 9.21 11.84; O50 13.05 9.62 10.79; H51 13.10 14.47 11.23; H52 13.96 13.97 12.71; H53 12.18 14.03 12.66; H54 14.92 11.85 12.38; H55 15.88 9.70 12.43; H56 15.55 8.79 10.93; H57 14.68 8.38 12.41"}, {"state": "H₂O", "formula": "H₂O", "bonded_neighbours_Å": {"H1": "O2 0.96"}, "bader_charges_e": {"H1": 0.57, "O2": -1.14}}]}, "notes_on_the_results": {"doubts": ["In the surface with 3 acac on its Sn atom and 3 H on its O atoms the ligands come within 2.4 Å of their periodic images, so its energy is that of a crowded layer.", "In the surface with 4 acac on its Sn atom and 4 H on its O atoms the ligands come within 2.3 Å of their periodic images, so its energy is that of a crowded layer."]}, "run_times": ["r²SCAN+rVV10 relaxation in our DFT code, with the learned potential PET-MAD choosing the steps, 19 runs (144 to 204 atoms): 51 to 392 s each on 16 vCPUs (AMD EPYC, AMD EPYC 9755, AMD EPYC 9R45, Intel Xeon, Intel Xeon 6975P-C).", "r²SCAN+rVV10 single point in our DFT code, with a search for lower electronic states, 19 runs (144 to 204 atoms): 75 to 239 s each on 16 vCPUs (AMD EPYC, AMD EPYC 9755, Intel Xeon, Intel Xeon 6975P-C).", "search for low forms with the learned potential PET-MAD and D3(BJ), 11 runs (147 to 204 atoms): 1,860 to 10,145 s each on 16 vCPUs (AMD EPYC, Intel Xeon).", "search for low forms with the learned potential PET-MAD and D3(BJ) (144 atoms): 1,638 s on 32 vCPUs (Intel Xeon).", "rev-vdW-DF2 single point in our DFT code, with a search for lower electronic states, 5 runs (144 to 204 atoms): 55 to 243 s each on 16 vCPUs (AMD EPYC, AMD EPYC 9755, Intel Xeon Platinum 8488C).", "RPBE single point in our DFT code, with a search for lower electronic states, 5 runs (144 to 204 atoms): 52 to 158 s each on 16 vCPUs (AMD EPYC, AMD EPYC 9755, Intel Xeon).", "HSE06-D3(BJ) single point in our DFT code, with a search for lower electronic states, 2 runs (144 to 147 atoms): 14 to 17 s each on one H200.", "ωB97M-V single point in our DFT code, with a search for lower electronic states (144 atoms): 31 s on one H200.", "HSE06-D3(BJ) single point in our DFT code, with a search for lower electronic states, 2 runs (189 to 204 atoms): 19 to 23 s each on one H100.", "ωB97M-V single point in our DFT code, with a search for lower electronic states, 2 runs (189 to 204 atoms): 53 to 60 s each on one H100.", "search for a molecule's low forms with the learned potential OrbMol-v2, 3 runs (3 to 57 atoms): 8 to 758 s each on 8 vCPUs (AMD EPYC).", "r²SCAN+rVV10 relaxation of a molecule in our DFT code, with the learned potential OrbMol-v2 choosing the steps, 4 runs (3 to 57 atoms): 14 to 166 s each on 16 vCPUs (AMD EPYC).", "r²SCAN+rVV10 single point of a molecule in our DFT code, with a search for lower electronic states, 2 runs (3 to 15 atoms): 32 to 48 s each on 8 vCPUs (AMD EPYC).", "rev-vdW-DF2 single point of a molecule in our DFT code, with a search for lower electronic states, 2 runs (3 to 15 atoms): 18 to 30 s each on 8 vCPUs (AMD EPYC).", "RPBE single point of a molecule in our DFT code, with a search for lower electronic states, 2 runs (3 to 15 atoms): 11 to 18 s each on 8 vCPUs (AMD EPYC).", "HSE06-D3(BJ) single point of a molecule in our DFT code, with a search for lower electronic states (15 atoms): 13 s on one H200.", "ωB97M-V single point of a molecule in our DFT code, with a search for lower electronic states (15 atoms): 21 s on one H200.", "r²SCAN+rVV10 single point of a molecule in our DFT code, with a search for lower electronic states, 2 runs (57 atoms): 151 to 157 s each on 16 vCPUs (Intel Xeon).", "rev-vdW-DF2 single point of a molecule in our DFT code, with a search for lower electronic states (57 atoms): 71 s on 16 vCPUs (Intel Xeon).", "RPBE single point of a molecule in our DFT code, with a search for lower electronic states (57 atoms): 28 s on 16 vCPUs (AMD EPYC).", "HSE06-D3(BJ) single point of a molecule in our DFT code, with a search for lower electronic states (57 atoms): 397 s on 16 vCPUs (AMD EPYC 9755).", "a run of our DFT code that needed more memory (57 atoms): 166 s on 16 vCPUs (AMD EPYC 9755).", "ωB97M-V single point of a molecule in our DFT code, with a search for lower electronic states (57 atoms): 333 s on 32 vCPUs (Intel Xeon).", "HSE06-D3(BJ) single point in our DFT code, with a search for lower electronic states (147 atoms): 492 s on 16 vCPUs (AMD EPYC).", "ωB97M-V single point in our DFT code, with a search for lower electronic states (147 atoms): 3,228 s on 16 vCPUs (AMD EPYC 9755).", "HSE06-D3(BJ) single point of a molecule in our DFT code, with a search for lower electronic states (3 atoms): 20 s on 8 vCPUs (AMD EPYC).", "ωB97M-V single point of a molecule in our DFT code, with a search for lower electronic states (3 atoms): 66 s on 8 vCPUs (AMD EPYC).", "r²SCAN+rVV10 single point of the bulk crystal in our DFT code, with a search for lower electronic states (6 atoms): 5 s on 16 vCPUs (Intel Xeon).", "rev-vdW-DF2 single point of the bulk crystal in our DFT code, with a search for lower electronic states (6 atoms): 6 s on 16 vCPUs (AMD EPYC).", "RPBE single point of the bulk crystal in our DFT code, with a search for lower electronic states (6 atoms): 6 s on 16 vCPUs (AMD EPYC).", "HSE06-D3(BJ) single point of the bulk crystal in our DFT code, with a search for lower electronic states (6 atoms): 55 s on 16 vCPUs (Intel Xeon).", "ωB97M-V single point of the bulk crystal in our DFT code, with a search for lower electronic states (6 atoms): 87 s on 16 vCPUs (AMD EPYC)."]}